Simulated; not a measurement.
{"what": "Modifying a surface, as before an etch: added HF, on GaN(0001), with three F for every four top Ga atoms", "coverage": "2 HF molecules in the cell, which is 1.9 per nm², or 1/6 for each (1×1) cell of the unreconstructed face", "series": "The coverage changes, through 1, 2, 4, 6 and 8 in the cell.", "method": "Plane-wave PAW DFT in our DFT code, with a smooth cutoff centred on 570 eV, a Γ-centred 2×2 mesh, a dipole correction, and Gaussian smearing of 0.02 eV, extrapolated to zero. Slabs and gases were relaxed in r²SCAN+rVV10. RPBE, rev-vdW-DF2 and HSE06 are single points on the r²SCAN+rVV10 structures and lattice, and of those only rev-vdW-DF2 has dispersion. The cell keeps the untreated lattice, so a modified layer can be strained. Energies have no zero-point, thermal or spin–orbit terms, and none is a barrier. Each slab's energy had a search for lower electronic states, spin-polarised ones included (a lighter one in HSE06). Each gas is the lowest of a few shapes, in each functional's own lowest spin, which needn't be the measured ground state.", "starting_surface": "Ga₄₈F₉H₉N₄₈, over 104.9 Å². The slab was cut from the bulk crystal, with 4 bilayers, and H on three in four of the back's N atoms, which fills its bands. The lowest 2 bilayers and those H are held. The top's arrangement is the lowest in DFT of several that annealing with the learned potential PET-MAD-S proposed. The slab is undoped, so the field of the crystal's spontaneous polarisation isn't screened by carriers. In the pattern that was calculated for this cell, two F in three lean into uneven bridges.", "search": "Basin hopping with short anneals, on the learned potentials PET-MAD-XS and PET-MAD-S (1.6), which have no spin, tried 3,529 structures, with the added atoms on the surface, in its bonds and beneath it. From the lowest, 200 more were tried on another learned potential. The lowest structures on like materials were also tried here, first on a learned potential. The surface's own atoms could move, but none was added or lost. A structure didn't count if a molecule had come off (but for a hydride that hydrogen bonds hold), if two like added atoms had bonded, if one lay among the held atoms, or if it stood over 6 Å above the starting top. DFT calculated 20 of them and relaxed 14, with PET-MAD-S choosing the optimiser's steps. The lowest in this cell needn't be the real surface's form, nor one that it can reach.", "known_errors": "This surface's values haven't been checked against measurements. On elemental metals, r²SCAN+rVV10 overbound 14 measured adatoms by a mean 12% of their bonds (0.41 eV), and RPBE erred by 5%. Against nine measured enthalpies of reactions among main-group gases, the bare electronic energies were off by a mean 2% (0.16 eV) in r²SCAN+rVV10, 8% in RPBE, 5% in rev-vdW-DF2 and 2% in HSE06. Against four of tungsten's fluorides, which also lack spin–orbit coupling, r²SCAN+rVV10 overbound by a mean 7% (0.9 eV). Removal energies haven't been checked against measurements, and aren't etch rates. They can jump by several eV between coverages, with how well the hole heals. Of about 1,600 whose remaining atoms another calculation also reached, a fifth were over 10% lower with the rest in its lowest known form. RPBE's removal energies can be far below the others'. In one test each on Si, TiN and HfO₂, relaxing the slabs in RPBE at its own volume raised them by 1, 5 and 19% (up to 0.65 eV), which closed under a fifth of that difference. A second search, twice as hard and from another seed, ended over 0.05 eV a cell above or below the first in 3 of 78 plain overlayers, and in 33 of 76 rebuilt layers. Those 33 differed by a median 3% of the mean reaction energy (0.04 eV), and four by over 10%. On the same structures and one k-point, VASP differed from our DFT code by a mean 0.7% in both 173 reaction energies (0.01 eV) and 100 removal energies (0.03 eV). Lower structures can still have been missed. A rebuilt layer's shift of levels depends on the structure that its search ended in, which all the methods share. In 76 such layers a second search moved it by a mean 22% (0.24 eV) in r²SCAN+rVV10, and by up to 2 eV, with a change of sign. It moved 78 plain overlayers' shifts by a mean 4%, and seven of those by 0.05 to 0.5 eV.", "lowest_structure_in_r²SCAN+rVV10": "Back bonds broken in the cell: 5 (2 of them to the starting surface's bridging OH, NHₓ or F). Added atoms that lie beneath a neighbour, other than H on N, O or a halogen: 1. Still whole: 0 of the 2 HF. New bonds among the surface's own atoms: 1 Ga–N and 4 Ga–F.", "reaction_energies_eV (negative is downhill)": [{"reaction": "HF(g) → HF(surface, split or whole)", "mean_from_the_starting_surface": {"r²SCAN+rVV10": -1.73, "RPBE": -0.91, "rev-vdW-DF2": -1.41, "HSE06": -1.28}, "methods_on_its_sign": "they agree", "mean_from_1_to_2_in_the_cell": {"r²SCAN+rVV10": -2.14, "RPBE": -1.36, "rev-vdW-DF2": -1.77, "HSE06": -1.68}}], "taking_off_an_atom": {"about": "The energy to take one atom of the surface into the gas, alone or with ligands from within 5 Å. PET-MAD-S ranked up to 12 unlike atoms that have enough within that reach, mostly with only their own and the nearest others, and DFT relaxed what the easiest of those left behind. That had no further search, so each value is an upper bound on its reaction's energy in this cell. A lone atom was taken from a modified site. Bonds and moves are net changes, since a like atom can drop into the hole. Only these products were tried.", "from_this_surface": [{"leaves_as": "GaF₃(g)", "its_unpaired_electrons_in_r²SCAN+rVV10": 0, "energy_eV": {"r²SCAN+rVV10": 5.15, "RPBE": 2.96, "rev-vdW-DF2": 4.43, "HSE06": 3.96}, "methods_on_the_sign": "they agree", "bonds_cut": {"Ga–N": 2, "Ga–F": 4}, "net_bonds_gained_by_the_rest": {"Ga–F": 1}, "its_ligands": "It had 3 of its 3 ligands already.", "atoms_tried": 12, "largest_move_of_the_rest_Å": 1.15}]}, "the_modified_layer": {"about": "All in r²SCAN+rVV10, as means over each group. For the surface's own atoms, two numbers are the values before and after the modification. Bonds are judged by distance. A back bond joins two of the starting surface's atoms, other than H and terminal groups, and counts as broken once it's 25% longer or another atom has gone into it. ICOHP (more negative for a stronger covalent bond, and not a bond energy) and the bond order ICOBI come from our DFT code's own, still provisional projection, and compare only between bonds of the same elements. Bader's charges are left out where their basins are in doubt. Löwdin's depend on the projection, and show only trends.", "added_atoms": [{"atoms": "1 F, bonded to 1 Ga", "height_over_those_Å": 1.51, "Bader_charge_e": -0.77, "Löwdin_charge_e": -0.49, "F–Ga": {"length_Å": 1.83, "ICOHP_eV": -5.97, "ICOBI": 0.54}}, {"atoms": "1 F, bonded to 3 Ga, with at least one of those over 0.6 Å above it", "height_over_those_Å": -0.17, "Bader_charge_e": -0.81, "Löwdin_charge_e": -0.42, "F–Ga": {"length_Å": 2.152, "range_Å": [1.89, 2.32], "ICOHP_eV": -2.79, "ICOBI": 0.24}}, {"atoms": "2 H, bonded to 1 N", "height_over_those_Å": 0.58, "Bader_charge_e": 0.45, "Löwdin_charge_e": 0.35, "H–N": {"length_Å": 1.019, "ICOHP_eV": -8.91, "ICOBI": 0.84}}], "lowest_and_highest_added_atom_over_the_starting_top_Å": [-2.7, 0.5], "mean_distance_to_the_nearest_like_added_atom_Å": {"H": 1.66, "F": 5.01}, "the_surface's_atoms": [{"atoms": "4 Ga, bonded to 1 F of the added atoms", "rise_Å": 0.14, "Bader_charge_e": [1.77, 1.87], "change_of_Löwdin_charge_e": 0.08, "back_bonds_an_atom": {"before": 4.2, "kept": 3.2, "broken": 1.0, "new": {"F": 0.5}}, "kept_back_bonds": {"to": "F, N", "length_Å": [1.966, 1.994], "ICOHP_eV": [-5.22, -5.08], "ICOBI": [0.594, 0.569]}}, {"atoms": "1 lifted N, bonded to 2 H of the added atoms", "rise_Å": 2.42, "Bader_charge_e": [-1.67, -1.33], "change_of_Löwdin_charge_e": 0.13, "back_bonds_an_atom": {"before": 4.0, "kept": 1.0, "broken": 3.0, "new": {"Ga": 1.0}}, "kept_back_bonds": {"to": "Ga", "length_Å": [1.91, 1.999], "ICOHP_eV": [-5.8, -4.97], "ICOBI": [0.652, 0.615]}}], "broken_back_bonds_in_the_cell": 5}, "levels_eV": {"about": "The edges are the highest filled and lowest empty levels on the mesh, from the vacuum over the top face. The whole slab's are often states of its untreated back, so the upper half's take only levels with a third or more of their weight above about the starting slab's middle, and can jump by 1 eV or more as a level crosses that share. They are a thin slab's, which may be surface states, and aren't the bulk's ionisation energy or electron affinity.", "edges": {"r²SCAN+rVV10": {"before": {"whole_slab": [-8.38, -5.87], "upper_half": [-8.38, -5.87]}, "after": {"whole_slab": [-7.63, -5.1], "upper_half": [-7.63, -5.1]}}, "HSE06": {"before": {"whole_slab": [-8.98, -5.65], "upper_half": [-8.98, -4.97]}, "after": {"whole_slab": [-8.23, -4.89], "upper_half": [-8.23, -4.19]}}}, "rise_of_the_vacuum_level_over_the_held_atoms'_potential": {"r²SCAN+rVV10": -0.75, "RPBE": -0.73, "rev-vdW-DF2": -0.74, "HSE06": -0.74}}, "other_structures": {"others_that_r²SCAN+rVV10_relaxed_to_within_0.01_to_0.2_eV_a_cell": 4, "some_with_other_sites_or_bonds (which needn't be the next lowest)": [{"r²SCAN+rVV10_energy_above_this_one_eV_a_cell": 0.04, "added_atoms": "2 H bonded to 1 N; 1 F bonded to 2 Ga; 1 F bonded to 2 Ga, with at least one of those over 0.6 Å above it. Broken bonds of the surface's own: 5. New ones: 4."}, {"r²SCAN+rVV10_energy_above_this_one_eV_a_cell": 0.98, "added_atoms": "2 H bonded to 1 F; 1 F bonded to 1 Ga and 1 H; 1 F bonded to 2 Ga. Broken bonds of the surface's own: 0. New ones: 2."}]}, "structure": {"about": "Relaxed in r²SCAN+rVV10, in Cartesian Å, and without its 57 deepest atoms.", "cell": [[11.006, 0.0, 0.0], [-5.503, 9.531, 0.0], [0.0, 0.0, 31.0]], "added": ["H -1.83 3.73 13.67", "H -2.63 5.18 13.55", "F 3.51 4.83 12.91", "F 6.37 1.50 10.48"], "others": ["F -3.73 6.74 13.04", "N -2.27 4.38 13.03", "F -0.26 2.50 12.88", "F -0.34 6.94 12.88", "F 2.78 1.90 12.79", "F 2.51 7.92 12.77", "F 5.69 9.19 12.64", "F 7.90 1.55 12.57", "F 5.65 0.30 12.57", "F 5.67 2.86 12.56", "Ga 7.51 3.39 11.80", "Ga 4.40 1.60 11.70", "Ga 1.89 9.42 11.65", "Ga -1.01 4.77 11.51", "Ga 1.90 6.47 11.43", "Ga 1.88 3.10 11.41", "Ga 4.54 4.73 11.40", "Ga -0.86 7.90 11.39", "Ga -0.91 1.66 11.37", "Ga -3.81 9.51 11.31", "Ga 4.65 8.05 11.29", "Ga -3.66 6.40 11.28", "N 0.93 4.78 10.99", "N -1.90 9.50 10.89", "N 6.42 4.76 10.84", "N 9.15 0.06 10.76", "N 3.73 6.41 10.76", "N -1.83 6.35 10.70", "N 3.69 3.14 10.69", "N 0.94 7.99 10.69", "N 9.13 3.18 10.68", "N 0.92 1.60 10.67", "N 6.42 7.92 10.58", "Ga 0.91 4.77 8.89", "Ga -1.84 9.52 8.87", "Ga 6.42 4.75 8.87", "Ga 9.17 0.02 8.81", "Ga 3.68 6.37 8.80", "Ga 9.16 3.18 8.80", "Ga 3.67 3.17 8.79", "Ga 0.92 7.95 8.79", "Ga -1.82 6.34 8.78", "Ga 0.92 1.60 8.76", "Ga 6.42 7.93 8.69", "Ga 6.41 1.58 8.59", "N 1.83 6.34 8.17", "N 4.60 4.77 8.15", "N 1.83 3.20 8.15", "N -0.89 4.76 8.15", "N -0.92 7.96 8.15", "N 4.56 1.56 8.15", "N 7.32 3.19 8.14", "N 1.85 0.01 8.13", "N 7.34 6.32 8.13", "N 4.57 7.96 8.13", "N 10.08 1.59 8.13", "N 1.84 9.53 8.12"]}, "run_times": ["r²SCAN+rVV10 relaxation of the starting surface in our DFT code, with other functionals' single points (114 atoms): 426 s on 16 vCPUs (AMD EPYC).", "r²SCAN+rVV10 relaxations of a gas in our DFT code, with other functionals' single points, 2 runs (2 to 4 atoms): 88 to 1,851 s each on 8 vCPUs (AMD EPYC, Intel Xeon).", "relaxations with the treatment undone, on the learned potential PET-MAD-S (1.6): 33 s on 16 vCPUs (AMD EPYC 9755).", "HSE06 single points in our DFT code, from r²SCAN+rVV10's states, 2 runs (114 to 118 atoms): 50 to 65 s each on one H100.", "basin hopping on the learned potentials PET-MAD-XS and PET-MAD-S (1.6), 2 runs (118 atoms): 1,320 to 1,864 s each on 16 vCPUs (AMD EPYC).", "random changes to structures, with no calculation: 8 s on 4 vCPUs (AMD EPYC).", "relaxations with a learned potential, and not DFT, 2 runs (118 atoms): 2 to 24 s each on one shared H100.", "r²SCAN+rVV10 relaxations of a coverage's candidates in our DFT code, with other functionals' single points (118 atoms): 7,426 s on 16 vCPUs (Intel Xeon).", "r²SCAN+rVV10 relaxations of the surfaces that products leave behind, in our DFT code, with other functionals' single points (114 atoms): 750 s on 16 vCPUs (AMD EPYC)."]}